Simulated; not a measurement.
{"molecule": "Ta(NtBu)H3", "what": "The cross section and rate for the ionisation of (tert-butylimido)trihydridotantalum by electrons, with its polarisability, in the gas", "formula": "C4H12NTa", "ligands": {"NtBu": "tert-butylimido"}, "about": "Each species is calculated as one molecule in vacuum, in its lowest form found. Molecules are chosen to fill series, and some have never been made.", "series": ["The ions of M(NtBu)H3, in the gas", "The ions of TaH3X (X doubly bound), in the gas", "The ions of Ta(NtBu)X3, in the gas", "The ions of Ta(NtBu)Hₙ, in the gas"], "method": {"structure": "The lowest form found of the neutral, a singlet, from starts that the learned potential OrbMol-v2 proposed. It was relaxed in ωB97X-D3(BJ), in PySCF.", "cross_section": "The binary-encounter-Bethe (BEB) model of Kim and Rudd (Phys. Rev. A 50, 3954), a formula with no fitted constant, on the binding and kinetic energies of Hartree–Fock orbitals from PySCF 2.15.1. Those are in def2-TZVP. The level with the largest share (100%) of the orbital that ωB97X-D3(BJ)'s ion lacks is moved to ωB97M-V's vertical ionisation energy, as is any that lies above that, and the others keep Hartree–Fock's energies, which are often too deep. The rates depend strongly on those levels, so they're rougher than the peak. It's the total over all the ions that a collision gives, but leaves out excitation followed by autoionisation. Orbitals of like energies are listed together. Atoms beyond Ne have that basis uncontracted, and SBKJC core potentials, after Huo and Kim (Chem. Phys. Lett. 319, 576). Ionisation from those cores is left out.", "on_G₀W₀'s_levels": "The same sum, on ωB97X-D3(BJ)'s orbitals in that basis, with their binding energies from PySCF's G₀W₀ (density-fitted, by analytic continuation), and with no level moved. Each estimates a band of the photoelectron spectrum, without spin–orbit coupling, though beyond about 20 eV a real band often breaks up into satellites. Levels that DFT puts deeper than 40 eV only keep DFT's energies, and are marked so. A level's make-up is Löwdin's, in the free atoms' orbitals.", "dipole_and_polarisability": "ωB97M-V without its VV10 term, in PySCF, with all electrons in x2c-TZVPPall and diffuse functions. The polarisability is the electronic part alone, from the dipole in small static fields."}, "checks_against_measurements": ["On 1 measured peak cross section of a transition metal's compound, BEB on Hartree–Fock's levels is off by 0.30 Å² (2.0%), but that is too few to judge. BEB on G₀W₀'s levels is off by 9.7%.", "The rates, and the cross sections away from the peak, aren't checked.", "On 23 measured first photoelectron bands of transition metals' compounds (mostly closed shells), G₀W₀ is off by a mean of 0.25 eV (2.6%) and at most 0.7 eV, which passes the limit of 5% that was set beforehand. Their deeper levels aren't checked.", "On 16 measured polarisabilities (of hydrides, halides, three metallocenes and OsO4), ωB97M-V is off by a mean of 0.31 Å³ (3.6%), which passes the limit of 6% that was set beforehand, as do its trends. It had no case like this one, so this counts as unchecked."], "vertical_ionisation_energy_eV": {"ωB97M-V": 9.54, "PBE0-D3(BJ)": 9.37, "r²SCAN-D4": 9.28, "B2GP-PLYP-D3(BJ)": 9.82, "CCSD(T)": 9.83}, "Hartree–Fock_orbitals_[binding_eV,kinetic_eV,electrons]": [[10.6, 38.7, 4, "moved to the ionisation energy"], [12.0, 21.3, 4], [13.2, 17.4, 2], [13.2, 33.0, 4], [13.8, 37.7, 2], [13.9, 28.4, 2], [14.8, 26.8, 4], [16.5, 26.9, 4], [16.9, 32.2, 2], [19.9, 41.9, 2], [25.4, 34.8, 4], [26.6, 47.7, 2], [31.4, 42.8, 2], [50.2, 46.3, 6], [89.0, 35.9, 2], [305.6, 435.9, 8], [423.0, 602.0, 2]], "BEB_cross_section_Å²": {"10 eV": 0.117, "12 eV": 0.658, "15 eV": 2.58, "20 eV": 6.92, "30 eV": 12.9, "50 eV": 17.6, "70 eV": 18.5, "100 eV": 17.9, "200 eV": 14.1, "500 eV": 8.24, "1000 eV": 4.98}, "its_peak": {"eV": 72, "Å²": 18.5}, "BEB_rate_coefficient_for_Maxwellian_electrons_m³_per_s": {"kT = 2 eV": {"value": 4.4e-16, "with_the_methods'_highest_and_lowest_ionisation_energies": [3.9e-16, 4.9e-16]}, "kT = 3 eV": {"value": 3.7e-15, "with_the_methods'_highest_and_lowest_ionisation_energies": [3.4e-15, 3.9e-15]}, "kT = 5 eV": {"value": 2.5e-14, "with_the_methods'_highest_and_lowest_ionisation_energies": [2.4e-14, 2.5e-14]}, "kT = 10 eV": {"value": 1.3e-13, "with_the_methods'_highest_and_lowest_ionisation_energies": [1.3e-13, 1.3e-13]}}, "on_G₀W₀'s_levels": {"G₀W₀_levels_[binding_eV,kinetic_eV,electrons,make-up]": [[9.9, 39.7, 4, "49% N 2p, 21% Ta 5d"], [11.0, 22.6, 4, "60% H 1s, 34% Ta 5d"], [12.2, 18.7, 2, "53% H 1s, 26% Ta 6s"], [12.4, 33.6, 4, "59% C 2p, 28% H 1s"], [12.7, 37.9, 2, "40% C 2p, 25% H 1s"], [13.2, 29.2, 2, "57% C 2p, 41% H 1s"], [14.0, 27.5, 4, "58% C 2p, 34% H 1s"], [15.3, 27.7, 4, "65% C 2p, 24% H 1s"], [15.6, 33.4, 2, "49% C 2p"], [17.8, 42.8, 2, "28% C 2p, 22% H 1s"], [22.4, 35.6, 4, "47% C 2s, 32% H 1s"], [23.0, 48.2, 2, "32% N 2s, 24% C 2s"], [26.8, 43.1, 2, "46% C 2s, 23% N 2s"], [45.2, 46.2, 6, "97% Ta 5p", "DFT's"], [79.5, 36.4, 2, "96% Ta 5s", "DFT's"], [279.7, 435.5, 8, "99% C 1s", "DFT's"], [391.9, 601.3, 2, "100% N 1s", "DFT's"]], "BEB_cross_section_Å²": {"10 eV": 0.0337, "12 eV": 0.783, "15 eV": 3.34, "20 eV": 8.27, "30 eV": 14.8, "50 eV": 19.6, "70 eV": 20.4, "100 eV": 19.7, "200 eV": 15.4, "500 eV": 8.92, "1000 eV": 5.39}, "its_peak": {"eV": 70, "Å²": 20.4}, "BEB_rate_coefficient_for_Maxwellian_electrons_m³_per_s": {"kT = 2 eV": 5.1e-16, "kT = 3 eV": 4.4e-15, "kT = 5 eV": 2.9e-14, "kT = 10 eV": 1.5e-13}, "agreement": "Its first level, at 9.85 eV, is 3% above ωB97M-V's vertical ionisation energy without its spin–orbit shift. Its peak is 10% above that on Hartree–Fock's levels, and its rate at kT = 3 eV is 20% above theirs."}, "in_ωB97M-V": {"dipole_moment_D": 0.31, "mean_polarisability_Å³": 15.7}, "atoms_in_ωB97X-D3(BJ)_Å": "Ta 0.000 0.000 0.000; C 0.647 3.861 -0.488; C 0.769 2.990 0.770; C 2.212 3.002 1.293; C -0.200 3.476 1.856; N 0.420 1.631 0.421; H 1.325 3.495 -1.275; H 0.906 4.907 -0.260; H -0.383 3.832 -0.876; H 2.303 2.357 2.181; H 2.902 2.629 0.521; H 2.514 4.024 1.570; H 0.035 4.512 2.148; H -1.237 3.444 1.487; H -0.129 2.836 2.748; H -1.689 0.153 -0.596; H 0.179 -0.883 1.555; H 1.212 -0.424 -1.257", "run_times": ["ωB97X-D3(BJ) relaxations of a neutral species, with its vibrations, and its single points in four functionals and with spin–orbit coupling, and its ions at that structure, its Hartree–Fock orbitals and its dipole in small fields, in PySCF (18 atoms): 1,098 s on 8 vCPUs (AMD EPYC).", "ωB97X-D3(BJ) single points of a neutral and its cation, with the neutral's Hartree–Fock orbitals and G0W0 levels, in PySCF (18 atoms): 238 s on 8 vCPUs (AMD EPYC)."]}